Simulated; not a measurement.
{"fragment": "CCO", "formula": "C2O", "face": "η₂-CuAl(001)", "about": "Part of a network of reactions for the thermal atomic layer deposition of CuAl on itself. The slab was cut from the crystal at rev-vdW-DF2's lattice (a = 12.064, b = 4.085, c = 6.914 Å), and is 11.3 Å thick, with its lowest 70% of atoms held and Al and Cu outermost. That cell is monoclinic, with β = 124.9°. In rev-vdW-DF2 it had the lowest surface energy of 43 endings of 6 low-index faces that aren't polar, each in its smallest cell, at chemical potentials midway between those of the film's equilibria with its two neighbouring solids. In rev-vdW-DF2's tests of this slab with Cl, CO and an adatom, a finer k-mesh than the energies' moved an energy of adsorption by up to 0.02 eV (1.6%), a wider cell (where the site was the same) by 0.01 eV (1.1%), and more held layers by 0.05 eV (3.6%), where the percentages are of those energies' mean size. The film is taken to be this form of the crystal, though it may grow in another, or be amorphous.", "method": "Plane-wave PAW DFT. rev-vdW-DF2 made the structures and vibrations, from starts that learned potentials proposed, and r²SCAN+rVV10, optB88-vdW and RPBE are single points on those structures. optB88-vdW is close kin to rev-vdW-DF2, so their agreement shows little, and RPBE has no dispersion, so it binds large fragments too weakly. A star marks what is adsorbed. Each fragment is alone in its cell on a clean face, where a film that grows is crowded and rough. Energies are electronic, with no zero-point energy unless they say so. The slab is Al60Cu55, with its lowest 80 atoms held, in a cell of 1.23 nm² by 27.5 Å, with a dipole correction. Its k-mesh is 2×2 shifted for structures and 3×3 shifted for energies, which are extrapolated from a Gaussian smearing of 0.2 eV. Each energy had a search for lower electronic states. rev-vdW-DF2's also tested for a magnet, and the other methods have spin only where it found one. Free molecules and solids were relaxed in rev-vdW-DF2 too, in cells and meshes of their own, and each method has one cutoff for them and the slab. Atoms count as bonded within 1.22 times the sum of their covalent radii plus 0.1 Å, and hollows of different stacking aren't told apart. Wavenumbers are with the slab held still, so by the reduced mass the stretch of a bond to one of its atoms is too low, by up to about half where that atom is much the lighter.", "search": "The learned potential PET-MAD relaxed 112 starts, which were made by docking it at random sites. It then tried 64 changes to the lowest. Another learned potential relaxed 144 more starts. DFT relaxed 5 of the proposed structures.", "known_errors": ["Against 9 binding energies of H, O and small molecules on Ru, Rh and Ir, derived from measurements, the mean absolute error was 0.33 eV (29% of the mean size) in rev-vdW-DF2, 0.49 (43%) in r²SCAN+rVV10, 0.33 (29%) in optB88-vdW and 0.29 (25%) in RPBE. In rev-vdW-DF2, all of them were too strong. RPBE's error is mostly that of NH₃ and two alkanes, which it binds too weakly or not at all. In rev-vdW-DF2, 7 differences between them of over 0.2 eV (0.61 on average) were 25% off, and 100% had the right sign. So rev-vdW-DF2 missed our pass mark (0.2 eV and 25%, with differences under 50% off and 85% right in sign). Trends between faces are barely tested. No measured case had a halogen, a precursor or a large ligand, or was on Mo or a compound.", "No measured case had B, Si, P, a bare cluster or a C–C scission, and the error in an energy of formation grows with each atom.", "A random 75 early fragments were searched again, about three times as hard and from another seed. In rev-vdW-DF2 that found a state over 0.1 eV lower (3% of a mean formation energy) in 6 of them, by at most 0.8 eV. The larger ones among them had had about 50 to 65 starts on PET-MAD, where later ones have 112."], "formation_energy_eV": {"reaction": "2 CH4(g) + H2O(g) → CCO* + 5 H2(g)", "rev-vdW-DF2": 3.14, "r²SCAN+rVV10": 3.6, "optB88-vdW": 2.9, "RPBE": 3.83, "range": "0.93 eV, 28% of their mean size (0.70 eV without RPBE)", "signs": "agree"}, "in_rev-vdW-DF2": {"bonded": "C to 2 Al; O to 1 Al", "bonds_to_the_slab_Å": {"C1–Al(s)": [2.07, 2.11], "O3–Al(s)": [1.96]}, "own_bonds_Å": {"C1–C2": 1.27, "C2–O3": 1.24}, "bader_charge_e": -1.67, "bader_charges_e": {"C1": -0.75, "C2": 0.38, "O3": -1.31}, "work_function_eV": {"clean": 4.09, "with_it": 4.41}, "largest_move_of_a_slab_atom_Å": 0.47, "poses_and_their_eV_above_it_on_the_structures_mesh": [["C to 2 Al; O to 1 Al", 0.0], ["C to 2 Al and 2 Cu", 0.2], ["C to 1 Al and 2 Cu; C to 2 Al; O to 1 Al", 0.22], ["C to 2 Al and 2 Cu; C to 2 Al; O to 1 Al", 0.22], ["C to 1 Al and 1 Cu; O to 1 Al", 0.3]], "structure_Å": "C1 0.00 0.00 1.56; C2 -1.21 0.24 1.87; O3 -2.43 0.45 1.93; Al(s) 0.19 1.57 0.16; Al(s) 0.33 -1.62 0.31; Al(s) -3.19 0.16 0.15"}, "run_times": ["a search for a fragment's poses with the learned potential PET-MAD (118 atoms): 569 s on 16 vCPUs (AMD EPYC).", "relaxations with a learned potential, and not DFT (118 atoms): 24 s on one shared H100.", "rev-vdW-DF2 relaxation of a slab, 6 runs (115 to 118 atoms): 84 to 405 s each on 16 vCPUs (AMD EPYC, Intel Xeon).", "rev-vdW-DF2 single point on a slab, with a search for lower electronic states, 3 runs (115 to 118 atoms): 61 to 789 s each on 16 vCPUs (Intel Xeon).", "r²SCAN+rVV10 single point on a slab, with a search for lower electronic states, 2 runs (115 to 118 atoms): 171 to 354 s each on 16 vCPUs (AMD EPYC, Intel Xeon).", "optB88-vdW single point on a slab, with a search for lower electronic states, 2 runs (115 to 118 atoms): 69 to 266 s each on 16 vCPUs (AMD EPYC, Intel Xeon).", "RPBE single point on a slab, with a search for lower electronic states, 2 runs (115 to 118 atoms): 43 to 72 s each on 16 vCPUs (AMD EPYC, Intel Xeon).", "rev-vdW-DF2 force constants of an adsorbate by finite differences in the DFT code (118 atoms): 373 s on 16 vCPUs (AMD EPYC)."]}